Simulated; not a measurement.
{"formula": "Ba3As14", "space_group": "P2_1/c", "property": "point defect", "of": {"defect": "Si on As's site", "site": ["As", "4e", 0.3438, 0.7183, 0.7202]}, "method": {"name": "DD-RSH-CAM supercell at one k-point, with the atoms held where r²SCAN+rVV10 left them after a search in PBEsol, and corrected for its size", "program": "VASP 6.6.1, with our DFT code for the band gap and the permittivities, and pydefect 0.10.1 for the correction", "known_error": "Four deep acceptors' levels were 0.4 to 1.2 eV deeper than measured."}, "notes": ["VASP then ran DD-RSH-CAM on four of the defect's structures and on the perfect cell, with the atoms held. Those are the states that were stable in r²SCAN or might become so, and the hybrid hasn't tested any other charge. The valence-band top is the perfect cell's highest level, moved by r²SCAN's step from its k-point to the true top, and the gap of 1.8 eV is DD-RSH-CAM's by our DFT code. DD-RSH-CAM's share of exact exchange falls from 100% at short range to 10% at long range, which is the inverse of the crystal's electronic permittivity, and is half way between at 0.4 Å.", "Only the nearest neighbours are listed, so longer bonds may be left out.", "The remaining notes are on the crystal's structure and ground state.", "The gap in r²SCAN+rVV10 is typically 20 to 30% too narrow, by our tests."], "structure": {"cell": {"a": 6.866, "b": 13.671, "c": 12.18, "beta": 124.09}, "sites": [["Ba", "2a", 0, 0, 0], ["Ba", "4e", 0.1816, 0.1565, 0.3742], ["As", "4e", 0.0409, 0.1437, 0.639], ["As", "4e", 0.2587, 0.2213, 0.1322], ["As", "4e", 0.2932, 0.5031, 0.1855], ["As", "4e", 0.3155, 0.079, 0.8724], ["As", "4e", 0.3438, 0.7183, 0.7202], ["As", "4e", 0.3539, 0.686, 0.5265], ["As", "4e", 0.3899, 0.5595, 0.8238]], "relaxed_in": "r²SCAN+rVV10", "starting_structure": "a measured one from the Crystallography Open Database"}, "values": {"host_band_gap_eV": 1.82, "stable_charges": [1, -1], "transition_levels": [{"charges": "+1/-1", "above_valence_band_eV": 0.63, "below_conduction_band_eV": 1.19}]}, "ground_state": {"method": "r²SCAN+rVV10", "program": "our DFT code", "energy_above_hull_meV_per_atom": 0, "magnetic_order": "none"}, "notes_on_the_results": {"notes": ["Charges from +1 to −1 were calculated, in a supercell of 68 atoms whose images lie 12.2 Å apart. There, at one mean-value k-point, away from Γ, VASP relaxed eleven defect structures with PBEsol, and then, with r²SCAN+rVV10, the best at each charge that the defect held. A relaxation stops, often at its first step in the second functional, once it is predicted to gain under 4 meV more in the first or 8 meV in the second, and that gain is counted. One that runs out of steps may have up to 50 meV left. The size correction (after Kumagai and Oba) uses a static permittivity of 13.7 to 18.0 by axis. Of three sites it is on the one that is lowest at a charge of −1, by 0.10 and 0.72 eV in PBEsol. Its other charges were started only there, and on another site its levels may differ. Of the seven sites that As has, only three were calculated.", "As the Fermi level rises through the gap, the defect's charge goes from +1 to −1. (+1/−1) lies 0.63 eV above the valence-band top and 1.19 eV below the conduction-band bottom. It takes more than one electron at once (negative U), and there the charge 0 lies 0.10 eV higher.", "Counting from the valence-band top, the study from r²SCAN+rVV10's energies, in HSE06's gap of 1.8 eV, has (+1/−1) at 0.49 eV. That puts (+1/−1) 1.27 eV below HSE06's conduction-band bottom.", "At a charge of −1, it has 3 As at 2.37 to 2.40 Å, where As had 3 As at 2.43 Å. At a charge of +1, it has 3 As at 2.32 to 2.44 Å, where As had 3 As at 2.43 Å, and lies 0.7 Å off the site, and one As atom has moved 0.8 Å towards the defect's site."]}, "run_times": {"this_property": ["Our DFT code, r²SCAN DFPT permittivity and Born charges with their ground state (34 atoms, 36 k-points, 60-point k-mesh for the density and further k-points of its own for the field's response): 8.8 min on 16 vCPUs (AMD EPYC).", "Our DFT code, RPA@r²SCAN dielectric matrix at one q-point with its ground state (34 atoms, 2 k-points, 3,949 empty bands, 100 eV screening cutoff): 9.8 min on 16 vCPUs (AMD EPYC).", "Our DFT code, DD-RSH-CAM single point (34 atoms, 6 k-points): 3.8 min on 32 vCPUs (AMD EPYC).", "Our DFT code, DD-RSH-CAM's screened stand-in single point with band energies (34 atoms, 6 k-points, bands at 6 k-points): 8.8 min on 32 vCPUs (AMD EPYC).", "Our DFT code, r²SCAN single point (34 atoms, 12 k-points): 34 s on 4 vCPUs (AMD EPYC).", "Our DFT code, r²SCAN single point (34 atoms, 54 k-points): 30 s on 16 vCPUs (AMD EPYC).", "Our DFT code, r²SCAN single point with band energies, 3 runs (34 atoms, 12 k-points): from 56 s (bands at 49 k-points) to 66 s (bands at 55 k-points) on 16 vCPUs (AMD EPYC), summing to 3.1 min.", "Our DFT code, HSE06 single point with band energies (34 atoms, 6 k-points, bands at 6 k-points): 6.6 min on 32 vCPUs (AMD EPYC).", "Our DFT code, r²SCAN single point with band energies (34 atoms, 24 k-points, bands at 4 k-points): 23 s on 16 vCPUs (AMD EPYC).", "Our DFT code, r²SCAN DFPT Γ-point phonons, permittivity and Born charges with their ground state (34 atoms, 36 k-points, 60-point k-mesh for the density and further k-points of its own for the field's response): 13 min on 16 vCPUs (AMD EPYC).", "pydefect, finite-size charge corrections, 33 runs: 2 to 4 s each on 4 vCPUs (AMD EPYC), summing to 95 s.", "Its runs, timed or not, include those on the perfect crystal, and the semilocal search for the defect's structures."]}}